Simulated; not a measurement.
{"material": "amorphous SiO₂/largely crystalline HfO₂ with an oxide layer of 50% Bi and 50% Ge", "family": "dipole layers between amorphous silica and largely crystalline hafnia", "design": {"dopant": "Ge", "codopant": "Bi", "share": 50}, "added_cations_1e14_per_cm2": {"Bi": 3.63, "Ge": 3.63}, "method": "Learned potentials made this structure. NEP89 quenched the two films, and PET-MAD relaxed them, and then, with every mass set to 25 u, melted the middle of the stack at 5000 K, held it at 3200 K for 4.5 ps, cooled it to 1400 K in 9 ps and then to 100 K, and relaxed it. r²SCAN at 500 eV (PAW, Γ point, dipole correction) then relaxed it for up to 12 steps, towards 0.12 eV/Å. Atoms tagged 0 stayed where the potentials put them, and those tagged 2 moved as one body. The undoped stacks' and crystalline oxides' values were calculated beforehand in the DFT code, with the same PAW files. A threshold shift is the vacuum step of a blank, which is the same stack with a layer of HfO₂, less this stack's.", "check_against_measurements": "This method missed its check: for six elements, differences between mean shifts were 0.32 V off, where 0.25 was allowed and predicting no change gives 0.44. That supports a large change's direction, and not its size. The other quantities are unchecked. No measured shift was compared for Bi. No measured shift was compared for Ge.", "limits": "There is no silicon channel, gate metal or fixed charge, and the layer was put at the interface by hand. The potentials have no explicit long-range electrostatics. PET-MAD's energies favour large dipoles more than r²SCAN's do, so it probably exaggerates differences between layers. The slab's free faces can set its gap. The melt's height is fixed by an assumed volume for each oxide, which the added thickness mostly repeats.", "note": "This is one small glass. Its step scatters from glass to glass by 0.6 to 1.2 V, depending on the layer, so only the mean of many is a prediction. A state's shares are as the DFT code divides it among the atoms, and another division would give other shares.", "zero_of_the_shifts": "The blank only adds HfO₂ to HfO₂, which should shift nothing, yet its vacuum step lies 0.26 ± 0.05 V from that of the stack with no layer, for an unknown cause. So the zero of these shifts is unsure by about that much, and those from the blank were mostly more negative than the measured ones.", "threshold_shift_of_all_cells_V": {"mean": -0.493, "standard_error": 0.067, "cells": 128, "mean_from_the_stack_with_no_layer": -0.228}, "r2SCAN": {"vacuum_step_hafnia_less_silica_eV": -1.019, "slab_gap_eV": 3.789, "highest_filled_state_shares": {"Si": 0.0, "O": 0.8, "Hf": 0.03, "Bi": 0.16, "Ge": 0.01}, "lowest_empty_state_shares": {"Si": 0.0, "O": 0.46, "Hf": 0.13, "Bi": 0.36, "Ge": 0.05}, "threshold_shift_V": -0.229, "largest_force_left_eV_per_angstrom": 0.08, "dopants": {"Bi": {"effective_coordination_number": 3.98, "oxygen_bond_angstrom": 2.237, "share_of_its_oxygens_on_Si": 0.0, "share_of_its_oxygens_on_Hf": 0.67}, "Ge": {"effective_coordination_number": 3.95, "oxygen_bond_angstrom": 1.758, "share_of_its_oxygens_on_Si": 0.21, "share_of_its_oxygens_on_Hf": 0.29}}, "Si_O_Si_bridges": 46, "oxygens_on_one_Si": 4, "O_O_bonds": 0}, "structure_from_the_learned_potentials": {"cell_angstrom": [10.5, 10.5, 29.0], "elements": "Si O O O O O O Si O Si O O Si O Si Si O O O O O O O Si O Si Si Si O Si O O Si O Si O O O Si Si O O O O O O Si Si O O O O O O Si Si O O O O O Si Si O O O O Si O Si O Si Hf O O Hf O O Hf Hf Hf O O Hf O O Hf O O O O O O Hf Hf O O Hf O O O O O O O O Hf O O Hf O O Hf Hf O O Hf O O O O O O Hf O Hf O O O Hf O O O Hf Hf Hf Hf O O O O O Hf Hf Bi Ge O O Ge O Ge O O Bi O O O O O O Ge Bi O O O Bi", "tags": "1110101010101110100110010101011000111110100101100001110011010011010000012111122211122211212122121112111211122212212212112221211112122121212122221111111111111111111111", "positions_angstrom": [[7.231, 4.247, 11.792], [2.485, 10.288, 11.195], [10.019, 6.382, 13.265], [4.388, 4.452, 5.936], [2.362, 7.52, 11.407], [7.135, 4.186, 5.869], [2.042, 2.526, 11.587], [8.097, 5.47, 6.244], [6.563, 2.794, 11.998], [2.338, 1.19, 5.68], [6.237, 1.42, 9.693], [5.652, 2.505, 7.313], [5.623, 7.43, 9.494], [7.045, 6.673, 9.631], [9.99, 4.801, 12.893], [0.326, 8.301, 8.305], [8.36, 10.068, 10.182], [5.387, 7.601, 7.914], [7.51, 8.94, 6.847], [6.583, 0.156, 12.011], [3.631, 5.277, 12.315], [2.685, 3.723, 7.648], [7.8, 0.941, 7.438], [1.342, 3.712, 10.669], [9.202, 10.196, 5.292], [5.961, 1.481, 11.306], [0.176, 9.542, 5.623], [3.138, 6.129, 11.008], [9.549, 5.746, 5.544], [2.993, 1.323, 11.011], [8.116, 8.301, 11.727], [5.148, 8.707, 5.652], [6.307, 1.23, 8.085], [0.181, 9.492, 7.237], [1.719, 8.901, 10.833], [8.462, 4.316, 12.818], [9.628, 7.99, 9.345], [4.383, 6.602, 10.097], [7.341, 5.238, 8.964], [5.132, 10.328, 5.908], [0.345, 4.077, 14.056], [1.743, 5.409, 5.708], [5.978, 4.854, 8.15], [2.254, 5.003, 10.247], [0.517, 6.892, 7.515], [3.291, 1.665, 9.442], [4.955, 5.684, 13.184], [0.481, 6.482, 5.941], [0.49, 7.967, 5.155], [2.345, 2.781, 5.223], [3.814, 0.568, 5.363], [5.838, 8.83, 10.3], [1.611, 8.725, 9.22], [0.109, 4.381, 11.454], [2.765, 4.144, 6.078], [6.256, 7.944, 6.583], [7.688, 4.289, 10.226], [4.574, 7.223, 13.581], [8.501, 5.274, 7.82], [4.409, 1.465, 11.743], [6.557, 0.323, 5.245], [7.849, 10.387, 6.176], [7.111, 9.456, 11.088], [0.213, 9.09, 11.442], [1.267, 0.123, 5.051], [1.0, 2.874, 9.306], [5.297, 0.058, 7.534], [2.272, 2.344, 8.394], [1.971, 1.234, 7.264], [5.749, 4.013, 6.759], [7.004, 6.656, 5.964], [9.308, 8.82, 10.7], [10.093, 2.177, 23.514], [4.486, 9.1, 18.099], [7.228, 4.01, 20.301], [0.633, 5.572, 19.834], [10.038, 0.579, 19.745], [3.695, 3.926, 23.941], [2.252, 7.424, 22.419], [4.843, 5.674, 23.507], [3.436, 0.496, 18.585], [1.98, 9.185, 18.208], [4.746, 4.032, 20.109], [10.091, 5.676, 23.523], [6.093, 5.675, 21.922], [6.135, 0.424, 23.888], [0.754, 2.225, 19.838], [4.795, 0.339, 20.04], [8.943, 7.427, 23.949], [10.386, 2.924, 16.649], [8.946, 0.433, 23.949], [2.008, 0.333, 20.257], [8.944, 3.925, 23.944], [4.842, 9.172, 23.513], [8.381, 0.329, 18.609], [0.842, 9.17, 21.937], [4.463, 5.711, 18.31], [5.994, 5.675, 19.799], [3.532, 6.913, 16.35], [0.886, 3.928, 23.887], [7.198, 7.431, 20.185], [5.233, 4.92, 14.569], [2.026, 3.883, 20.327], [3.37, 9.173, 22.125], [4.578, 2.241, 18.511], [4.632, 7.44, 20.014], [0.667, 9.162, 19.725], [8.622, 2.177, 22.125], [0.886, 0.426, 23.887], [7.508, 7.426, 22.415], [2.064, 2.129, 18.347], [3.694, 7.424, 23.94], [10.094, 9.176, 23.524], [3.2, 7.393, 18.552], [8.621, 9.178, 22.138], [3.367, 5.675, 22.124], [5.485, 9.543, 16.247], [0.849, 2.175, 21.932], [9.841, 9.277, 18.032], [7.278, 0.361, 20.319], [0.841, 5.679, 21.935], [3.373, 2.173, 22.13], [6.136, 3.931, 23.887], [6.02, 2.316, 19.873], [3.695, 0.422, 23.943], [5.852, 9.086, 19.808], [1.682, 7.505, 14.394], [3.82, 3.917, 16.583], [9.929, 6.372, 16.236], [7.509, 0.427, 22.421], [1.921, 7.502, 20.247], [8.62, 5.678, 22.134], [6.134, 7.421, 23.883], [5.295, 5.79, 16.411], [7.506, 3.928, 22.415], [3.35, 3.897, 18.602], [4.842, 2.174, 23.52], [10.111, 3.858, 19.426], [6.096, 2.181, 21.937], [9.989, 7.159, 19.398], [0.885, 7.427, 23.897], [6.096, 9.17, 21.93], [2.257, 3.924, 22.414], [2.258, 0.423, 22.416], [8.568, 7.41, 17.708], [3.357, 7.724, 14.772], [6.678, 0.281, 15.172], [6.988, 9.464, 18.06], [10.484, 7.163, 14.768], [6.101, 7.607, 16.109], [0.256, 2.621, 14.989], [7.49, 2.992, 15.727], [1.775, 1.76, 14.992], [8.583, 3.824, 17.43], [3.897, 9.328, 15.024], [6.21, 5.45, 12.175], [7.534, 2.138, 18.414], [8.926, 0.61, 16.625], [9.817, 8.782, 15.001], [1.966, 5.65, 18.394], [8.007, 1.395, 15.298], [3.872, 2.296, 15.246], [9.5, 1.514, 14.289], [4.121, 0.709, 16.628], [6.847, 5.529, 17.819], [0.32, 10.14, 16.196]]}, "structure_after_r2SCAN": {"cell_angstrom": [10.5, 10.5, 29.0], "elements": "Si O O O O O O Si O Si O O Si O Si Si O O O O O O O Si O Si Si Si O Si O O Si O Si O O O Si Si O O O O O O Si Si O O O O O O Si Si O O O O O Si Si O O O O Si O Si O Si Hf O O Hf O O Hf Hf Hf O O Hf O O Hf O O O O O O Hf Hf O O Hf O O O O O O O O Hf O O Hf O O Hf Hf O O Hf O O O O O O Hf O Hf O O O Hf O O O Hf Hf Hf Hf O O O O O Hf Hf Bi Ge O O Ge O Ge O O Bi O O O O O O Ge Bi O O O Bi", "tags": "1110101010101110100110010101011000111110100101100001110011010011010000012111122211122211212122121112111211122212212212112221211112122121212122221111111111111111111111", "positions_angstrom": [[7.321, 4.246, 11.774], [2.544, 10.268, 11.176], [10.326, 6.298, 13.301], [4.388, 4.452, 5.936], [2.375, 7.497, 11.417], [7.135, 4.186, 5.869], [2.066, 2.493, 11.574], [8.097, 5.47, 6.244], [6.668, 2.781, 11.999], [2.338, 1.19, 5.68], [6.265, 1.424, 9.69], [5.652, 2.505, 7.313], [5.637, 7.43, 9.493], [7.055, 6.666, 9.621], [10.106, 4.728, 12.908], [0.326, 8.301, 8.305], [8.393, 10.08, 10.199], [5.387, 7.601, 7.914], [7.51, 8.94, 6.847], [6.607, 0.155, 12.008], [3.692, 5.261, 12.318], [2.685, 3.723, 7.648], [7.8, 0.941, 7.438], [1.372, 3.681, 10.66], [9.202, 10.196, 5.292], [6.013, 1.491, 11.305], [0.176, 9.542, 5.623], [3.168, 6.111, 11.022], [9.549, 5.746, 5.544], [3.038, 1.31, 11.001], [8.145, 8.301, 11.729], [5.148, 8.707, 5.652], [6.307, 1.23, 8.085], [0.181, 9.492, 7.237], [1.754, 8.886, 10.828], [8.53, 4.395, 12.828], [9.637, 8.0, 9.353], [4.396, 6.61, 10.101], [7.35, 5.228, 8.964], [5.132, 10.328, 5.908], [0.466, 3.944, 14.016], [1.743, 5.409, 5.708], [5.978, 4.854, 8.15], [2.291, 4.975, 10.265], [0.517, 6.892, 7.515], [3.307, 1.669, 9.43], [5.058, 5.671, 13.126], [0.481, 6.482, 5.941], [0.49, 7.967, 5.155], [2.345, 2.781, 5.223], [3.814, 0.568, 5.363], [5.871, 8.832, 10.29], [1.622, 8.703, 9.217], [0.129, 4.325, 11.434], [2.765, 4.144, 6.078], [6.256, 7.944, 6.583], [7.754, 4.275, 10.202], [4.686, 7.21, 13.502], [8.501, 5.274, 7.82], [4.457, 1.496, 11.724], [6.557, 0.323, 5.245], [7.849, 10.387, 6.176], [7.139, 9.453, 11.089], [0.25, 9.094, 11.443], [1.267, 0.123, 5.051], [1.002, 2.858, 9.298], [5.297, 0.058, 7.534], [2.272, 2.344, 8.394], [1.971, 1.234, 7.264], [5.749, 4.013, 6.759], [7.004, 6.656, 5.964], [9.338, 8.83, 10.712], [10.559, 2.12, 23.466], [4.928, 9.031, 18.058], [7.7, 3.958, 20.247], [1.092, 5.509, 19.786], [10.498, 0.541, 19.689], [4.161, 3.869, 23.893], [2.719, 7.368, 22.371], [5.31, 5.617, 23.459], [3.898, 0.443, 18.541], [2.421, 9.125, 18.155], [5.216, 3.99, 20.071], [10.557, 5.619, 23.474], [6.559, 5.618, 21.874], [6.601, 0.367, 23.84], [1.221, 2.171, 19.783], [5.241, 0.265, 20.002], [9.41, 7.37, 23.901], [10.855, 2.734, 16.588], [9.413, 0.376, 23.901], [2.468, 0.277, 20.205], [9.41, 3.868, 23.896], [5.308, 9.115, 23.464], [8.831, 0.275, 18.57], [1.309, 9.113, 21.889], [4.927, 5.675, 18.268], [6.464, 5.613, 19.74], [3.888, 6.813, 16.32], [1.352, 3.871, 23.839], [7.666, 7.374, 20.104], [5.446, 4.907, 14.479], [2.489, 3.821, 20.284], [3.837, 9.116, 22.077], [5.049, 2.183, 18.498], [5.084, 7.382, 19.987], [1.135, 9.124, 19.677], [9.088, 2.12, 22.077], [1.353, 0.369, 23.839], [7.974, 7.37, 22.367], [2.542, 2.081, 18.302], [4.161, 7.367, 23.892], [10.56, 9.119, 23.476], [3.646, 7.338, 18.527], [9.087, 9.122, 22.09], [3.833, 5.618, 22.076], [5.925, 9.472, 16.209], [1.316, 2.118, 21.884], [10.284, 9.213, 18.015], [7.733, 0.306, 20.269], [1.307, 5.622, 21.887], [3.84, 2.116, 22.082], [6.602, 3.874, 23.839], [6.506, 2.262, 19.823], [4.162, 0.366, 23.895], [6.292, 9.028, 19.763], [1.871, 7.731, 14.664], [4.32, 3.852, 16.566], [10.287, 6.076, 16.273], [7.975, 0.37, 22.373], [2.368, 7.445, 20.199], [9.086, 5.621, 22.086], [6.601, 7.364, 23.835], [5.689, 5.712, 16.355], [7.972, 3.871, 22.367], [3.822, 3.842, 18.578], [5.308, 2.118, 23.472], [10.591, 3.797, 19.33], [6.562, 2.124, 21.889], [10.432, 7.061, 19.324], [1.351, 7.37, 23.849], [6.562, 9.114, 21.882], [2.723, 3.867, 22.366], [2.724, 0.366, 22.368], [8.96, 7.342, 17.688], [3.631, 7.723, 14.824], [7.106, 0.189, 15.07], [7.417, 9.416, 18.007], [10.742, 6.992, 14.857], [6.451, 7.528, 16.016], [0.718, 2.479, 14.916], [8.01, 2.902, 15.576], [2.309, 1.794, 14.814], [9.086, 3.751, 17.311], [4.273, 9.285, 15.057], [6.266, 5.438, 12.067], [8.002, 2.085, 18.343], [9.31, 0.489, 16.582], [9.894, 8.505, 15.224], [2.438, 5.58, 18.363], [8.457, 1.269, 15.222], [4.388, 2.243, 15.201], [10.021, 1.252, 14.276], [4.624, 0.673, 16.603], [7.297, 5.446, 17.734], [0.637, 9.943, 16.078]]}, "run_times": ["melt and quench of 2 cells with the learned potential PET-MAD, 64 runs (166 atoms): 2,166 to 7,622 s each on 4 vCPUs (AMD EPYC, Intel Xeon).", "r²SCAN relaxation, 128 runs (166 atoms): 136 to 1,329 s each on 16 vCPUs (AMD EPYC, Intel Xeon).", "HSE06 single point, 4 runs (166 atoms): 404 to 640 s each on 16 vCPUs (AMD EPYC, Intel Xeon)."]}